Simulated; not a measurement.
{"formula": "Rb3GeSe3", "space_group": "C2/m", "property": "orbital make-up of the electronic states", "method": {"name": "r²SCAN+rVV10, with Löwdin's projections of the states", "program": "our DFT code", "known_error": "In our tests on 61 crystals, our DFT code and VASP agreed within 0.05 eV on a centre and 1 point on a share nine times in ten, but another choice of orbitals often changes a share by 10 to 60% of itself, and typically moves a centre by 0.1 eV, or by 0.3 for an early metal's d and 0.7 for a metal's p."}, "notes": ["Our DFT code projects the states on free atoms' orbitals, made orthogonal by Löwdin's method, and our own script averages over energy, so counts and shares are approximate.", "A shell's centre is the mean energy of the middle 80% of its filled states, over all its element's atoms, and its marks are the means around their 10% and 90% points. Its count includes its share of the bonds, so a formally empty shell has one too.", "Energies are from the valence-band top, and states are counted down to −17 eV. A shell may have gaps between its marks, so its centre is a mean and needn't be a level. Weight in a distant band can pull a mark far out, and the centre too.", "The shares of the highest filled and the lowest empty state are means over any states that are degenerate with them. Those within 0.3 eV can differ, since a flatter band nearby can outweigh that state.", "The rest of the states lies in shells that aren't named, such as most elements' outer s, or in no orbital, as between the atoms. Most metals' empty p shells aren't projected on, so their neighbours' counts and shares take in part of that weight.", "These states are calculated without spin–orbit coupling, which would split Rb 4p and Se 4p.", "The remaining notes are on the crystal's structure and ground state.", "The gap in r²SCAN+rVV10 is typically 20 to 30% too narrow, by our tests."], "structure": {"cell": {"a": 9.294, "b": 13.208, "c": 8.609, "beta": 115.82}, "sites": [["Rb", "4e", 0.25, 0.25, 0], ["Rb", "4h", 0, 0.1645, 0.5], ["Rb", "4i", 0.2837, 0, 0.3185], ["Ge", "4i", 0.3863, 0, 0.8517], ["Se", "4i", 0.1372, 0, 0.8674], ["Se", "8j", 0.0959, 0.3534, 0.2972]], "relaxed_in": "r²SCAN+rVV10", "starting_structure": "a calculated one, made by putting other elements into a structure from the Materials Project or the Crystallography Open Database and relaxing it with the learned potential PET-OMat"}, "values": {"filled_shells": {"Rb 4p": {"electrons_per_atom": 6.0, "centre_eV": -10.65, "lower_mark_eV": -10.9, "upper_mark_eV": -10.4}, "Ge 4s": {"electrons_per_atom": 1.3, "centre_eV": -8.67, "lower_mark_eV": -13.0, "upper_mark_eV": -5.3}, "Ge 4p": {"electrons_per_atom": 2.4, "centre_eV": null, "lower_mark_eV": null, "upper_mark_eV": -1.8}, "Se 4p": {"electrons_per_atom": 4.9, "centre_eV": -1.28, "lower_mark_eV": -3.6, "upper_mark_eV": -0.4}}, "shares_within_0.3_eV_of_the_valence_band_top_percent": {"Se 4p": 83, "Ge 4p": 9, "Ge 4s": 3, "the rest": 6}, "shares_within_0.3_eV_of_the_conduction_band_bottom_percent": {"Se 4p": 44, "Ge 4s": 31, "Ge 4p": 2, "the rest": 23}, "shares_of_the_highest_filled_state_percent": {"Se 4p": 82, "Ge 4p": 10, "Ge 4s": 3, "the rest": 5}, "shares_of_the_lowest_empty_state_percent": {"Se 4p": 40, "Ge 4s": 30, "Ge 4p": 2, "the rest": 27}}, "ground_state": {"method": "r²SCAN+rVV10", "program": "our DFT code", "energy_above_hull_meV_per_atom": 0, "magnetic_order": "none"}, "notes_on_the_results": {"notes": ["Part of Ge 4p lies far down, among the s bands, which pull its lower mark down to −11.9 eV, and can pull its centre too, which comes out at −4.49 eV, so neither is given as a value.", "The highest energy at which Rb 4p holds most of the states is −10.28 eV, and the next band begins 2.30 eV above that."]}, "run_times": {"this_property": ["Our DFT code, r²SCAN+rVV10 single point with density of states (14 atoms, 4×4×4 k-mesh, 448-point k-mesh for the density of states): 85 s on 16 vCPUs (Intel Xeon)."]}}